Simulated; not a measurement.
{"formula": "Ba2Pt3CuSn4", "space_group": "P-4m2", "property": "Mössbauer parameters", "of": {"nucleus": "119Sn"}, "method": {"name": "r²SCAN", "program": "dft", "known_error": "In our tests its isomer shifts missed 27 measured ones by 0.12 mm/s on average, and its splittings were typically a quarter off, and too large for tin(II)."}, "notes": ["The parameters are for atoms at rest. Velocities are for the γ ray of 23.87 keV. The splitting has the sign of eQVzz, for the excited level's tabulated quadrupole moment Q of −132 mb (Stone, IAEA, INDC(NDS)-0833, 2021). A site's number counts its element's sites in the structure's order.", "The isomer shift is against CaSnO₃ or SnO₂, from the density at the nucleus by a straight line that is fitted to the measured shifts of 27 sites. How well it ranks similar crystals hasn't been tested.", "Spin–orbit coupling is left out, which can move the gradients at and beside Pt and Sn. In our tests it moved some heavy elements' by next to nothing, and Bi's in Bi₂Se₃ by over half."], "structure": {"cell": {"a": 4.763, "c": 10.625}, "sites": [["Ba", "2g", 0, 0.5, 0.2445], ["Pt", "1a", 0, 0, 0], ["Pt", "2g", 0, 0.5, 0.6245], ["Cu", "1b", 0.5, 0.5, 0], ["Sn", "1c", 0.5, 0.5, 0.5], ["Sn", "1d", 0, 0, 0.5], ["Sn", "2g", 0, 0.5, 0.8808]], "relaxed_in": "r²SCAN", "starting_structure": "a calculated one from the Alexandria database"}, "values": {"sites": {"Sn1": {"isomer_shift_mm_per_s": 1.81, "quadrupole_splitting_mm_per_s": 0.77, "Vzz_1e21_V_per_m2": -9.25, "asymmetry": 0, "Vzz_axis": "along c"}, "Sn2": {"isomer_shift_mm_per_s": 1.83, "quadrupole_splitting_mm_per_s": 0.78, "Vzz_1e21_V_per_m2": -9.44, "asymmetry": 0, "Vzz_axis": "along c"}, "Sn3": {"isomer_shift_mm_per_s": 1.85, "quadrupole_splitting_mm_per_s": -0.04, "Vzz_1e21_V_per_m2": 0.49, "asymmetry": 0.65, "Vzz_axis": "at right angles to c"}}, "mean_isomer_shift_mm_per_s": 1.84}, "ground_state": {"method": "r²SCAN", "program": "dft", "energy_above_hull_meV_per_atom": 19, "magnetic_order": "none"}, "notes_on_the_results": {"notes": ["At Sn3, a coarser mesh of k-points changes the quadrupole splitting by 0.01 mm/s.", "By Löwdin's projections, Sn1's valence shell holds 1.40 s and 2.64 p electrons, of which the p orbital along the axis of Vzz holds 0.98 electrons, and the two across it 0.83 each on average; Sn2's valence shell holds 1.40 s and 2.64 p electrons, of which the p orbital along the axis of Vzz holds 0.97 electrons, and the two across it 0.84 each on average; Sn3's valence shell holds 1.44 s and 2.87 p electrons, of which the p orbital along the axis of Vzz holds 0.91 electrons, and the two across it 0.98 each on average. These counts move charge from anions to cations, so they compare only between sites with like neighbours, and to about 0.03 electron. In our tests an imbalance of under 0.2 electron followed the gradient poorly. In a few test crystals an s electron was worth about +3.6 mm/s of shift, and a p electron −0.4."]}, "run_times": {"this_property": ["r²SCAN single point with electric field gradients (10 atoms, 1,620 k-points): 38 s on 16 vCPUs (AMD EPYC).", "r²SCAN single point with electric field gradients (10 atoms, 768 k-points): 65 s on 4 vCPUs (AMD EPYC).", "r²SCAN single point (10 atoms, 384 k-points): 62 s on 4 vCPUs (AMD EPYC).", "Together these used 19 vCPU-minutes."]}}